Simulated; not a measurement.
{"formula": "Ag5SbS4", "space_group": "Cmc2_1", "property": "the gap and the moments in HISS, a hybrid with two range separations", "method": {"name": "a middle-range hybrid, starting from the crystal as relaxed in r²SCAN", "program": "dft", "run_in": "HISS", "in_general": "HISS has exact exchange only at middle range (Lucero et al., 2012). Spin–orbit coupling and zero-point motion are left out. Allowing for those, in our tests it usually beat HSE06 in main-group semiconductors above 1.5 eV (tetrahedral ones mostly within 0.3), copper and silver halides, and wide-gap ionic crystals, though there it stays too narrow. Narrower gaps were too wide, and transition-metal oxides' by up to 3 eV. The DFT code gives the levels and the moments, and our own scripts find the band edges among them.", "caveats": ["The authors of HISS fitted its three parameters partly to the band gaps of a small set of solids, and this crystal may have been among them."]}, "notes": ["The DFT code calculated the crystal as relaxed in r²SCAN, with no atom moved, in HISS, which has exact exchange only at middle range, on PBE: at most 36%, where two electrons are 0.8 Å apart, and none where they meet or are far apart."], "values": {"band_gap_by_HISS_in_eV": 2.03, "excess_of_the_least_direct_gap_over_the_band_gap_by_HISS_in_eV": 0}, "structure": {"cell": {"a": 7.79, "b": 12.387, "c": 8.811}, "sites": [["Ag", "4a", 0, 0.1426, 0], ["Ag", "8b", 0.1927, 0.0592, 0.3485], ["Ag", "8b", 0.1845, 0.3776, 0.161], ["Sb", "4a", 0, 0.3267, 0.5645], ["S", "4a", 0, 0.0254, 0.6522], ["S", "4a", 0, 0.4843, 0.9713], ["S", "8b", 0.2318, 0.2659, 0.3974]], "relaxed_in": "r²SCAN", "starting_structure": "a measured one from the Crystallography Open Database"}, "notes_on_the_results": {"notes": ["Band gap (HISS): 2.03 eV, direct, at Γ. r²SCAN's own gap is 1.01 eV, and direct."]}, "run_times": {"this_calculation": ["HISS single point with band energies (20 atoms, 45 k-points, bands at 5 k-points): 7.2 min on 16 vCPUs (AMD EPYC)."]}}